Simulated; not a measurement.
{"formula": "Cs2GeCl4", "space_group": "I4/mmm", "property": "effective masses", "method": {"name": "r²SCAN+rVV10 without spin–orbit coupling or phonons, as the bare bands' conductivity masses, averaged over each edge's carriers at 300 K", "program": "The DFT code and BoltzTraP2 26.3.1", "known_error": "In our tests against HSE06 with spin–orbit coupling, r²SCAN's mean masses were 8% off for the electrons of 12 semiconductors and 13% off for the holes of nine, which were mostly too light."}, "notes": ["A carrier's mass is the harmonic mean over directions.", "The distance to the next band is the least at one k-point, among the states within 0.1 eV of the edge.", "Values are capped at 50 mₑ. A heavier mass is only rough, and the interpolation's noise can make it far too light.", "Coordinates of k are in the reciprocal axes of the conventional cell.", "The remaining notes are on the crystal's structure and ground state.", "The gap of a halide in r²SCAN+rVV10 is typically 25 to 35% too narrow, by our tests."], "structure": {"cell": {"a": 5.221, "c": 17.04}, "sites": [["Cs", "4e", 0, 0, 0.3575], ["Ge", "2a", 0, 0, 0], ["Cl", "4c", 0, 0.5, 0], ["Cl", "4e", 0, 0, 0.1564]], "relaxed_in": "r²SCAN+rVV10", "starting_structure": "a calculated one from the Open Quantum Materials Database"}, "values": {"electron_mass_mₑ": 0.33, "electron_masses_by_direction_mₑ": {"in the ab plane": 0.23, "along c": 8.3}, "electron_density_of_states_mass_mₑ": 0.99, "effective_density_of_conduction_states_at_300_K_per_cm3": 2.5e+19, "conduction_bottom_at": "zone-boundary point k = (0.5, 0.5, 0)", "distance_to_the_next_conduction_band_eV": 0.0, "hole_mass_mₑ": 0.22, "hole_masses_by_direction_mₑ": {"in the ab plane": 0.14, "along c": "over 50"}, "hole_density_of_states_mass_mₑ": 0.77, "effective_density_of_valence_states_at_300_K_per_cm3": 1.7e+19, "valence_top_at": "zone-boundary point k = (0.5, 0.5, 0)", "distance_to_the_next_valence_band_eV": 2.41}, "ground_state": {"method": "r²SCAN+rVV10", "program": "dft", "energy_above_hull_meV_per_atom": 20, "magnetic_order": "none"}, "notes_on_the_results": {"notes": ["Holes, whose edge lies at the zone-boundary point k = (0.5, 0.5, 0): 0.14 mₑ in the ab plane and 1300 along c, with a harmonic mean of 0.22. Their density-of-states mass, with all bands and valleys, is 0.77 mₑ. At the edge's own wavevector, the next band lies 2.50 eV lower. Among the states within 0.1 eV of the edge, that vertical distance falls to about 2.41 eV."]}, "run_times": {"this_property": ["r²SCAN+rVV10 single point with band energies (7 atoms, 36 k-points, bands at 30 k-points): 9 s on 4 vCPUs (Intel Xeon).", "r²SCAN+rVV10 single point with band energies, 5 runs (7 atoms, 36 k-points): from 6 s to 20 s (both of those: bands at 320 k-points) on 16 vCPUs, summing to 64 s.", "BoltzTraP2, band interpolation and Boltzmann transport (7 atoms, 3 bands, 568 irreducible k-points): 11 s on 4 vCPUs (AMD EPYC).", "Together these used 18 vCPU-minutes."]}}